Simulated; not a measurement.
{"formula": "Sc2Si3", "space_group": "Fdd2", "property": "relaxed structure and formation energy", "method": {"name": "r²SCAN", "program": "dft", "known_error": "On alloys and other crystals with few anions or none in our tests, it missed measured formation enthalpies by 0.05 eV per atom and volumes by 1.5% on average. Its competing phases and elements may have used one too. Put on one zero, their energies agreed within 0.13 meV per atom in nine of ten, but about one magnetic run in fifty ended in another state."}, "notes": ["A learned potential took the relaxation's first steps, and DFT finished it. No distortion of lower symmetry was looked for, except any that an order of spins or orbitals brings, so the crystal may be unstable against one.", "The hull is built from a list of measured and predicted phases of these elements, in the same method. Most of those were relaxed by a learned potential and then loosely by DFT, which in a few left the potential's cell as it was.", "In our tests the cohesive energies of 22 transition metals missed by 0.4 eV per atom on average, and a compound carries its elements' errors in proportion.", "The states at the Fermi level are averaged over about 0.1 eV.", "A label such as Si1 counts that element's sites, in the structure's order.", "The formation energy is relative to hcp Sc (ferromagnetic in r²SCAN, unlike the real metal; the moments lower it by about 40 meV per atom) and diamond Si."], "values": {"formation_energy_eV_per_atom": -0.609, "energy_above_hull_meV_per_atom": 87, "cohesive_energy_eV_per_atom": 5.02, "band_gap_eV": 0.0, "states_at_fermi_level_per_eV_per_atom": 0.33, "unenhanced_sommerfeld_coefficient_mJ_per_K2_per_mol_of_atoms": 0.78, "density_g_per_cm3": 3.5, "volume_Å3_per_atom": 16.51, "magnetic_order": "none", "dimensions_of_bonding": 3, "is_polar": true, "nearest_neighbours_Å": {"Si–Si": 2.45, "Sc–Si": 2.78}, "neighbours": {"Sc": "9 Si at 2.78 to 3.04 Å and 5 Sc (2 at 3.29, 2 at 3.31 and 1 at 3.50 Å)", "Si1": "4 Si (2 at 2.45 and 2 at 2.56 Å) and 6 Sc (2 at 2.78, 2 at 2.92 and 2 at 3.04 Å)", "Si2": "4 Si (1 at 2.45, 1 at 2.56 and 2 at 2.63 Å) and 6 Sc at 2.78 to 2.88 Å"}, "lowest_mixture_of_other_formulas": [{"formula": "ScSi", "space_group": "Cmcm", "share_of_atoms": 0.8, "formation_energy_eV_per_atom": -0.87, "structure_is_from": "the Materials Project"}, {"formula": "Si", "share_of_atoms": 0.2}], "energy_above_that_mixture_meV_per_atom": 87}, "structure": {"cell": {"a": 9.038, "b": 13.715, "c": 5.326}, "sites": [["Sc", "16b", 0.0728, 0.1988, 0], ["Si", "8a", 0, 0, 0.1548], ["Si", "16b", 0.0723, 0.1203, 0.5019]], "relaxed_in": "r²SCAN", "before_relaxation": {"source": "a calculated one from the Alexandria database", "space_group": "Fdd2", "cell": {"a": 9.024, "b": 13.732, "c": 5.36}, "sites": [["Sc", "16b", 0.0714, 0.1991, 0], ["Si", "8a", 0, 0, 0.1485], ["Si", "16b", 0.072, 0.1195, 0.5038]]}}, "notes_on_the_results": {"notes": ["Another structure of this formula, one from the Materials Project in space group P-6m2, lies 208 meV per atom above the crystal.", "No lower state came from starting with parallel spins."]}, "run_times": {"relaxation_and_ground_state": ["The learned potential PET-MAD, first guess at the structure, which DFT may not use (10 atoms): 10 s on 4 vCPUs (Intel Xeon).", "r²SCAN single point, 4 runs (10 atoms): from 8 s (192 k-points, light settings) to 24 s (192 k-points, spin-polarised, light settings) on 4 vCPUs, summing to 56 s.", "r²SCAN single point (10 atoms, 192 k-points, spin-polarised, light settings): 8 s on 16 vCPUs (AMD EPYC).", "r²SCAN relaxation (10 atoms, 245 k-points, 6 steps): 16 s on 4 vCPUs (Intel Xeon 6975P-C).", "r²SCAN relaxation (10 atoms, 600 k-points, 6 steps): 11 s on 16 vCPUs (AMD EPYC).", "r²SCAN single point with band energies (10 atoms, 240 k-points, bands at 254 k-points): 53 s on 4 vCPUs (Intel Xeon Platinum 8488C).", "Together these used 14 vCPU-minutes."]}}